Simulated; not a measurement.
{"formula": "C9H11ClCu2O10", "space_group": "Cmcm", "property": "altermagnetism and spin splitting", "method": {"name": "r²SCAN+rVV10", "program": "dft", "known_error": "Its classing of a given order agreed with a second analysis for all 137 antiferromagnets in our tests, and r²SCAN overstated the largest splitting by 40% in the one metal that we set against photoemission (Yang et al., arXiv:2405.12575)."}, "notes": ["These values belong to the calculated collinear order, which may well not be the real one, and another order would have others.", "The remaining notes are on the crystal's structure and ground state.", "r²SCAN binds monovalent Cu in oxides too weakly against divalent Cu and the metal, by about 0.1 eV for each Cu atom in our test against measurement. So it makes Cu₂O unstable against CuO and Cu, though the real one is stable. r²SCAN binds monovalent Cu in halides too weakly against divalent Cu and the metal, by 0.3 to 0.5 eV for each Cu atom in our tests against measurement. So it makes the real CuCl, CuBr and CuI unstable, and halides with less Cu too stable.", "Without a U, the gap in r²SCAN+rVV10 of a compound with moments on an open d shell can be several times too narrow.", "r²SCAN+rVV10 can choose the wrong magnetic order, or give one to a crystal that really has none."], "caution": "Some of these results are doubtful; see the notes after them.", "structure": {"cell": {"a": 14.148, "b": 14.689, "c": 7.181}, "sites": [["Cu", "8g", 0.1532, 0.1103, 0.25], ["H", "4c", 0, 0.6213, 0.25], ["H", "8g", 0.1507, 0.367, 0.25], ["H", "16h", 0.0959, 0.0957, 0.578], ["H", "16h", 0.2021, 0.0743, 0.5836], ["C", "4c", 0, 0.2562, 0.25], ["C", "4c", 0, 0.3582, 0.25], ["C", "4c", 0, 0.5476, 0.25], ["C", "8g", 0.0853, 0.4054, 0.25], ["C", "8g", 0.0853, 0.5003, 0.25], ["C", "8g", 0.1741, 0.5542, 0.25], ["O", "8g", 0.08, 0.2191, 0.25], ["O", "8g", 0.1741, 0.6377, 0.25], ["O", "8g", 0.2544, 0.5083, 0.25], ["O", "16h", 0.1561, 0.1144, 0.5229], ["Cl", "4c", 0, -0.0168, 0.25]], "relaxed_in": "r²SCAN+rVV10", "starting_structure": "a measured one from the Crystallography Open Database"}, "values": {"is_altermagnet": true, "largest_spin_moment_within_a_sphere_μB": 0.71, "wave_type": "d", "mean_splitting_in_the_top_1_eV_of_filled_states_eV": 0.016, "mean_splitting_in_the_bottom_1_eV_of_empty_states_eV": 0.005, "largest_splitting_in_those_filled_states_eV": 0.094, "is_clearly_below_other_sorts_of_order": false, "best_other_order_less_best_altermagnet_meV_per_magnetic_atom": -0.1}, "ground_state": {"method": "r²SCAN+rVV10", "program": "dft", "energy_above_hull_meV_per_atom": 138, "magnetic_order": "antiferromagnetic"}, "notes_on_the_results": {"notes": ["In the calculated order, spins are opposed in all of the Cu–Cu pairs at 4.33 Å and in all at 4.84 Å. The real crystal's pattern can be another.", "It is an altermagnet, of d-wave type. No translation or inversion takes one spin's atoms to the other's, but a twofold rotation does. So the two spins' bands are split, with a sign that changes across two surfaces through Γ. Of the orders that were searched, the best that isn't an altermagnet lies within 0.5 meV per Cu of it, which is too close to rank. That compares the best order of each sort on the structure and k-points of the search's rougher runs, and so leaves out what each gains by relaxing. An order that alternates from cell to cell is no altermagnet. For each of the 5 distinct ways to double the cell, the one that is most like this order was also run, with no atom moved from this order's own relaxed structure. The lowest of those, which alternates across the (001) planes, lies within 0.5 meV per Cu of it, which is too close to rank. The energy that is given for the best other order counts the lowest of the doubled cells too.", "The splittings leave out spin–orbit coupling, and are between each band and the same band of the other spin at its k-point. A mean splitting is over a mesh of 251 k-points that is skewed to keep off the planes where symmetry allows no splitting. The largest splitting found in the top 1 eV of the filled states is 0.094 eV, between −0.65 and −0.55 eV from the valence top, at the zone-boundary point k = (0.5, 0.5, 0). Bands are paired in order of energy, which understates a splitting where they cross. Here k is in the reciprocal axes of the conventional cell.", "The remaining notes are on the crystal's structure and ground state.", "The crystal's relaxation moved far from the starting structure."]}, "run_times": {"this_property": ["r²SCAN+rVV10 single point with band energies (66 atoms, 54 k-points, bands at 125 k-points, spin-polarised): 2.1 min on 16 vCPUs (AMD EPYC).", "r²SCAN+rVV10 single point, 6 runs (spin-polarised): from 28 s (66 atoms, 32 k-points) to 2.4 min (132 atoms, 16 k-points) on 16 vCPUs, summing to 6.3 min.", "Together these used 2.2 vCPU-hours."]}}